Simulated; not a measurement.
{"material": "amorphous Sb₄₀Se₃₈S₂₂", "nominal_atomic_percent": {"S": 22.0, "Sb": 40.0, "Se": 38.0}, "how_its_cells_were_made": "A learned potential (a NEP) cooled 6 melts of about 100 atoms (starting temperature 1200 K) at 0.7 K/ps, under 0.3 GPa, and another, PET-MAD, annealed them. VASP, in r²SCAN+rVV10 without spin, then relaxed each glass's atoms and volume at 0 K. The melts were cooled under a load, which was chosen to bring six trial glasses near their measured densities. So fast a quench leaves more disorder than a real glass has, and the composition may really crystallise or unmix.", "cell": "Number 4 of 6. One cell's values scatter about the glass's.", "atoms_in_the_cell": {"S": 22, "Sb": 40, "Se": 38}, "structure": {"method": "A learned potential's quench, last relaxed in r²SCAN+rVV10 by our DFT code.", "cubic_cell_side_angstrom": 14.413, "positions_angstrom": {"S": [[2.24, 11.47, 8.31], [9.33, 14.17, 2.01], [9.35, 12.14, 13.42], [13.87, 7.61, 6.42], [3.19, 0.18, 9.46], [0.64, 0.19, 3.86], [12.43, 5.04, 8.66], [8.48, 7.47, 2.93], [1.22, 8.44, 13.81], [5.31, 5.93, 8.24], [6.11, 6.26, 11.59], [4.31, 11.09, 4.97], [3.19, 7.65, 4.86], [14.22, 2.14, 6.97], [7.99, 0.72, 5.34], [12.66, 10.81, 6.55], [0.99, 10.55, 4.09], [5.89, 13.66, 2.91], [11.27, 9.38, 0.45], [1.64, 5.76, 8.61], [0.63, 12.7, 0.76], [11.99, 0.82, 13.41]], "Sb": [[8.22, 12.42, 11.12], [12.32, 2.61, 9.34], [1.45, 13.78, 7.88], [3.38, 7.73, 12.68], [0.14, 11.53, 10.72], [3.24, 2.42, 6.52], [4.5, 4.78, 3.96], [12.99, 3.54, 3.31], [12.48, 9.23, 12.65], [9.81, 1.59, 12.54], [9.07, 9.55, 13.54], [1.9, 8.61, 2.87], [13.78, 5.08, 6.53], [7.58, 12.93, 0.84], [7.91, 4.41, 7.83], [9.06, 11.22, 7.33], [13.03, 9.96, 4.21], [4.97, 12.66, 13.46], [7.2, 5.89, 1.46], [3.51, 3.7, 0.18], [11.11, 6.64, 1.03], [9.92, 13.54, 4.36], [8.59, 0.64, 7.89], [3.98, 12.29, 9.88], [0.64, 6.22, 0.28], [13.4, 0.24, 5.69], [6.66, 2.13, 1.35], [5.77, 9.27, 0.47], [8.52, 6.86, 5.32], [11.93, 8.67, 7.54], [1.33, 14.37, 13.53], [0.14, 5.5, 10.54], [13.46, 14.16, 2.02], [3.6, 12.69, 3.12], [13.01, 3.05, 13.55], [6.28, 13.23, 5.46], [1.65, 8.26, 8.36], [5.17, 8.94, 4.12], [6.6, 7.61, 9.55], [5.01, 4.49, 10.24]], "Se": [[12.03, 12.01, 2.96], [6.31, 14.11, 11.62], [12.57, 6.31, 13.34], [2.74, 11.93, 12.22], [8.99, 6.13, 13.98], [11.71, 5.18, 4.83], [5.58, 3.2, 5.84], [6.95, 12.37, 8.22], [2.15, 3.98, 4.73], [6.06, 3.76, 13.8], [8.36, 11.39, 4.79], [7.15, 3.03, 9.86], [10.34, 8.63, 5.36], [8.95, 6.55, 8.95], [2.44, 5.37, 12.19], [10.76, 3.66, 11.35], [3.36, 5.98, 1.39], [14.21, 7.08, 2.67], [3.72, 0.33, 0.11], [3.62, 14.36, 5.65], [13.95, 8.9, 9.77], [10.57, 13.38, 7.45], [3.76, 10.81, 1.07], [0.56, 2.04, 0.72], [11.37, 3.71, 1.3], [6.61, 8.5, 6.23], [7.99, 3.81, 2.83], [13.78, 13.64, 9.5], [4.31, 2.53, 2.52], [7.68, 10.53, 1.79], [9.99, 14.35, 10.55], [11.62, 1.5, 4.23], [10.07, 2.8, 7.45], [3.42, 8.8, 10.29], [6.24, 10.07, 12.45], [0.3, 2.93, 10.72], [12.52, 11.85, 12.21], [10.24, 9.0, 11.26]]}}, "density": {"method": "The volume that VASP's r²SCAN+rVV10 gave after the learned potential's quench.", "known_error": "It was about 4% under the measured density in 32 chalcogenide glasses and films.", "g_per_cm3": 4.76}, "thermal_conductivity": {"method": "Calculated by the harmonic theory of Allen and Feldman, in r²SCAN+rVV10 without spin, by our plane-wave PAW DFT code. That relaxed the cell's atoms again at its volume, to 0.003 eV/Å, and found its force constants by perturbation theory, at 300 eV and Γ. They were interpolated to 4×4×4 wavevectors, with the long-ranged forces of the Born charges. A mode's diffusivity sums its couplings to the others by the heat flux, and we gave that sum's delta function a Gaussian's standard deviation of 0.37 meV, which is four spacings of the lower half of the modes. The modes have Bose–Einstein statistics, and the structure is frozen at every temperature. Anharmonicity, the long free paths of sound waves, any electrons' heat and a film's interfaces are left out.", "known_error": "It usually reads low, and it failed its check on changes. For about 35 chalcogenide glasses and films at room temperature, it gave a median of about 0.75 of the measured value, and 0.6 to 1.15 for eight in ten. Most bulk selenides read about 0.7, as did Ge₂Sb₂Te₅, the best-measured film, while one laboratory's films and two Te-rich glasses mostly read high. It followed the changes among bulk Ge–Ga–Se glasses, but among like tellurides it did worse than assuming none. Other temperatures are unchecked, and many such glasses soften or crystallise below 600 K.", "cautions": ["Some of these results are doubtful; see the notes after them."], "at_300_k_w_per_m_k": 0.196, "along_x_y_and_z_at_300_k_w_per_m_k": [0.194, 0.186, 0.209], "by_temperature_w_per_m_k": {"100 K": 0.171, "150 K": 0.185, "200 K": 0.191, "250 K": 0.195, "300 K": 0.196, "400 K": 0.198, "500 K": 0.199, "600 K": 0.2}, "notes_on_the_results": {"cautions": ["In this cell, some interpolated modes away from Γ are imaginary, and are left out."]}}, "dielectric_response": {"method": "Perturbation theory in r²SCAN+rVV10 by our DFT code, on one shifted k-point, with the ions' part from the harmonic modes at Γ. One soft mode can dominate that part in a cell.", "known_error": "These weren't checked against measurements, and defect levels in a quenched cell's gap can inflate them. In 99 chalcogenide cells the electronic constant was a median 6% above that of a method in VASP, and the static one 9%. In this cell, the program warned that the k-points may be too few for this response.", "electronic_dielectric_constant": 10.1, "static_dielectric_constant": 32.9, "mean_born_charges_e": {"S": -2.3, "Sb": 3.36, "Se": -2.2}}, "run_times": ["r²SCAN+rVV10 relaxation, perturbation theory with a field and Allen–Feldman sums in our DFT code (100 atoms): 882 s on 16 vCPUs (AMD EPYC)."]}